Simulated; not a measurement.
{"formula": "ZnInGaO4", "crystal": "ordered InGaZnO4", "space_group": "R3m", "property": "how much a point defect lowers the lattice thermal conductivity", "of": {"defect": "Si on Zn's site", "site": "3a (0, 0, -0.0004)", "charge": 2, "unpaired_electrons": 0, "guest's_distance_from_that_site_in_r²SCAN_Å": 0.11, "masses_amu": {"Si": 28.1, "Zn": 65.4}, "1e20_per_cm3_as_percent_of_the_atoms": 0.12}, "series": ["Defects on Zn's site in ordered InGaZnO4, at a charge of +2, as scatterers of heat", "Si on Zn's site in ordered InGaZnO4, at each charge, as a scatterer of heat", "Si on Zn's site in different crystals, at a charge of +2, as a scatterer of heat"], "method": {"programs": "VASP 6.6.1 for the forces, phono3py 4.13 for three-phonon scattering and the Boltzmann equation, FourPhonon 1.3 for four-phonon scattering, and our own scripts for the sum over the three lowest branches, isotope scattering (by Tamura's formula), relaxations, force constants and T-matrix", "steps": ["The defect's spin and starting structure were taken from a separate search of ours in VASP, among several structures. By that search's energies in r²SCAN, set against HSE06's band edges, this is its stable charge for Fermi levels from 0 to 2.92 eV above the valence-band top, in a gap of 3.03 eV.", "It was relaxed in r²SCAN in supercells of 63 and 175 sites, and from r²SCAN's structure in HSE06 and in PBEsol in 63, each at that method's own lattice constants, in a uniform background charge. Its distances and stretching constants are given for the large supercell in r²SCAN, and for the small one in the other two.", "In each of those, force constants were calculated for the guest and its first neighbours, and for any far-moved or spin-bearing atoms and their neighbours, by moves of ±0.02 Å, with symmetry used for equivalent atoms. HSE06 and PBEsol take the change from the small supercell to the large one from r²SCAN. Further out, to about 9 Å, the change in the force constants comes from the defect's strain and the pure crystal's third-order constants.", "Each phonon's rate of scattering is the T-matrix's, which holds to all orders for one defect in an endless crystal (after Mingo and others, 2010). It's averaged over the defect's orientations, multiplied by the concentration, and added to the phonon's other rates. A rate that is given for a frequency is a weighted mean over the phonons within about 12% of it, each scaled to it as the fourth power (or within about 20% and as the square, for the pure crystal's). So near a sharp resonance it can be far from the rate at that very frequency. Mass and bonds interfere, so their separate parts don't add up to the whole. A resonance here is a frequency at which one scattering channel's phase shift rises through an odd multiple of π/2, where that channel scatters as strongly as it can. It may be sharp or very broad, and is counted only if the shift goes on by at least 0.1π before it falls back. The shifts are found with the crystal's spectrum smoothed over about 0.2% of its highest frequency, so a resonance that needs a sharper feature of that spectrum, such as a flat band's edge, isn't counted. In 200 tests on coarser grids of frequencies and wavevectors, 96% gave the same result within 3%. In the others the lowest resonance moved by up to 60%, or was found on only one grid.", "The pure crystal was relaxed in each method, at 0 K and with no thermal expansion. HSE06's was relaxed in r²SCAN with the hybrid's change in the forces and stress added, as found in a supercell of 63 atoms.", "Its harmonic force constants come from moving each atom by ±0.02 Å, in r²SCAN in a supercell of 224 atoms. HSE06's and PBEsol's are those, plus the method's own difference from r²SCAN in 63 atoms. Each supercell has one k-point, away from Γ, and a cutoff of 420 eV. The dipoles' long-range part has VASP's Born charges in PBEsol, and the electronic permittivity in r²SCAN from our DFT code. It's multiplied by 1.07 in HSE06 and 0.89 in PBEsol, as fitted to their distant force constants.", "Its third- and fourth-order constants were fitted to the forces in small, randomly shaken supercells, in r²SCAN and in PBEsol. HSE06 has no fit of its own. It takes r²SCAN's, with the third order multiplied by 0.97, the ratio of the two methods' cubic forces in one shaken supercell.", "The conductivity is the lattice's alone, with three-phonon, four-phonon and natural isotope scattering, and is a mean over directions unless one is named. Relaxation times were summed over a mesh of 4,761 wavevectors, except in the three lowest branches, which our own script summed over 6,000 distinct ones that crowd towards Γ. There the three- and four-phonon rates are interpolated, with the three-phonon ones near Γ calculated on meshes two and four times as fine. For longer waves than were calculated, both are taken to fall as the square of the frequency. What the full solution of the Boltzmann equation adds to the relaxation times' result was taken from a mesh of 729 wavevectors, and the tunnelling between branches was added."], "known_error": "This method missed our pass mark against measurements at 300 K. For 11 impurities that give few free carriers, r²SCAN's added thermal resistivity is typically off by a factor of 1.6, either way, where the mark was 1.5. The worst three are off by 2.5 to 3, and the conductivity itself typically by 22%. Of 21 pairs of their samples that differ clearly, 15 are in the right order. A twelfth impurity gave no result. No oxide is in that check. It's much worse for dopants that give free carriers. For five in Si, 3C-SiC and GaN, the measured added resistivity is typically four times r²SCAN's, and can be far more, probably because the carriers' own scattering is left out. So these values aren't those of a crystal with that many free carriers. The change in the force constants is cut off beyond the nearest atoms, in every method alike. Against r²SCAN's own forces for a frozen sound wave, on ten dopants, that put the bonds' part of the scattering off by about 10% in the middle of the acoustic band, and by a typical factor of 1.5 (2.7 at worst) at the lowest frequencies tested, either way. Against published calculations of 12 defects, r²SCAN's added resistivity is within 40% for nine. For three shallow dopants it's about two to four times smaller than theirs, which we haven't explained."}, "results": {"r²SCAN": {"mean_conductivity_at_300_K_without_free_carriers_W_per_m_K": {"pure": 24.6, "1e17 per cm³": 24.6, "1e18 per cm³": 24.5, "1e19 per cm³": 23.2, "1e20 per cm³": 18.1, "1e21 per cm³": 9.93}, "defects_per_cm3_that_lower_it_by": {"a tenth": 2.1e+19, "half": 4.9e+20}, "with_1e20_defects_per_cm3": {"fall_at_300_K_percent": 27, "added_thermal_resistivity_at_300_K_m_K_per_kW": 15, "conductivity_at_300_K_with_part_of_the_scattering_W_per_m_K": {"the change of mass alone": 23.6, "the change of the bonds alone": 18.3}, "other_conductivities_W_per_m_K": {"across c, at 300 K": {"pure": 27.8, "with_defects": 20.4}, "along c, at 300 K": {"pure": 18.2, "with_defects": 13.5}, "at 200 K": {"pure": 43.5, "with_defects": 28.0}, "at 400 K": {"pure": 17.2, "with_defects": 13.5}, "at 600 K": {"pure": 10.6, "with_defects": 8.98}, "with boundaries that limit free paths to 20 nm, at 300 K": {"pure": 5.76, "with_defects": 4.66}, "with boundaries that limit free paths to 100 nm, at 300 K": {"pure": 10.4, "with_defects": 7.45}, "with boundaries that limit free paths to 1000 nm, at 300 K": {"pure": 17.0, "with_defects": 11.5}}, "below_which_half_of_the_heat_is_carried_by_relaxation_times_at_300_K": {"frequency_THz": {"pure": 1.7}, "free_path_nm": {"pure": 180}}, "mean_scattering_rates_of_phonons_at_300_K_per_ns": {"0.5 THz": {"by_the_defects": 0.079, "by_their_mass_alone": 0.0017, "by_their_bonds_alone": 0.078, "in_the_pure_crystal": 1.8}, "1 THz": {"by_the_defects": 2.2, "by_their_mass_alone": 0.029, "by_their_bonds_alone": 2.2, "in_the_pure_crystal": 8.0}, "1.5 THz": {"by_the_defects": 26, "by_their_mass_alone": 0.16, "by_their_bonds_alone": 26, "in_the_pure_crystal": 21}, "2 THz": {"by_the_defects": 160, "by_their_mass_alone": 0.56, "by_their_bonds_alone": 160, "in_the_pure_crystal": 37}, "3 THz": {"by_the_defects": 66, "by_their_mass_alone": 5.8, "by_their_bonds_alone": 65, "in_the_pure_crystal": 130}, "4 THz": {"by_the_defects": 87, "by_their_mass_alone": 17, "by_their_bonds_alone": 82, "in_the_pure_crystal": 170}}}, "lowest_resonance": {"frequency_THz": 2.2}, "the_guest's_neighbours": [{"to": "3 O", "distance_Å": 1.67, "stretching_constant_eV_per_Å2": 18.2}, {"to": "1 O", "distance_Å": 1.67, "stretching_constant_eV_per_Å2": 16.9}, {"to": "1 O", "distance_Å": 2.67, "stretching_constant_eV_per_Å2": -2.0}], "Zn's_neighbours_in_the_pure_crystal": [{"to": "1 O", "distance_Å": 1.97, "stretching_constant_eV_per_Å2": 5.5}, {"to": "3 O", "distance_Å": 2.0, "stretching_constant_eV_per_Å2": 4.9}, {"to": "1 O", "distance_Å": 2.52, "stretching_constant_eV_per_Å2": -0.7}], "principal_stiffnesses_against_moving_that_atom_alone_eV_per_Å2": {"Si": [34.7, 39.7, 39.7], "Zn in the pure crystal": [10.4, 10.4, 11.0]}}, "HSE06": {"mean_conductivity_at_300_K_without_free_carriers_W_per_m_K": {"pure": 25.5, "1e17 per cm³": 25.5, "1e18 per cm³": 25.3, "1e19 per cm³": 23.7, "1e20 per cm³": 18.0, "1e21 per cm³": 9.67}, "defects_per_cm3_that_lower_it_by": {"a tenth": 1.6e+19, "half": 4e+20}, "with_1e20_defects_per_cm3": {"fall_at_300_K_percent": 29, "added_thermal_resistivity_at_300_K_m_K_per_kW": 16, "conductivity_at_300_K_with_part_of_the_scattering_W_per_m_K": {"the change of mass alone": 24.4, "the change of the bonds alone": 18.2}, "other_conductivities_W_per_m_K": {"across c, at 300 K": {"pure": 28.7, "with_defects": 20.4}, "along c, at 300 K": {"pure": 19.1, "with_defects": 13.3}, "at 200 K": {"pure": 44.8, "with_defects": 27.5}, "at 400 K": {"pure": 17.8, "with_defects": 13.5}, "at 600 K": {"pure": 11.0, "with_defects": 9.07}, "with boundaries that limit free paths to 20 nm, at 300 K": {"pure": 5.88, "with_defects": 4.72}, "with boundaries that limit free paths to 100 nm, at 300 K": {"pure": 10.7, "with_defects": 7.46}, "with boundaries that limit free paths to 1000 nm, at 300 K": {"pure": 17.4, "with_defects": 11.3}}, "below_which_half_of_the_heat_is_carried_by_relaxation_times_at_300_K": {"frequency_THz": {"pure": 1.7}, "free_path_nm": {"pure": 180}}, "mean_scattering_rates_of_phonons_at_300_K_per_ns": {"0.5 THz": {"by_the_defects": 0.12, "by_their_mass_alone": 0.0016, "by_their_bonds_alone": 0.12, "in_the_pure_crystal": 1.7}, "1 THz": {"by_the_defects": 3.4, "by_their_mass_alone": 0.027, "by_their_bonds_alone": 3.4, "in_the_pure_crystal": 8.2}, "1.5 THz": {"by_the_defects": 40, "by_their_mass_alone": 0.15, "by_their_bonds_alone": 41, "in_the_pure_crystal": 20}, "2 THz": {"by_the_defects": 180, "by_their_mass_alone": 0.48, "by_their_bonds_alone": 180, "in_the_pure_crystal": 35}, "3 THz": {"by_the_defects": 71, "by_their_mass_alone": 4.7, "by_their_bonds_alone": 70, "in_the_pure_crystal": 120}, "4 THz": {"by_the_defects": 90, "by_their_mass_alone": 16, "by_their_bonds_alone": 85, "in_the_pure_crystal": 170}}}, "lowest_resonance": {"frequency_THz": 2.1}, "the_guest's_neighbours": [{"to": "3 O", "distance_Å": 1.66, "stretching_constant_eV_per_Å2": 18.3}, {"to": "1 O", "distance_Å": 1.68, "stretching_constant_eV_per_Å2": 15.7}, {"to": "1 O"}], "Zn's_neighbours_in_the_pure_crystal": [{"to": "1 O", "distance_Å": 1.98, "stretching_constant_eV_per_Å2": 5.2}, {"to": "3 O", "distance_Å": 2.0, "stretching_constant_eV_per_Å2": 4.9}, {"to": "1 O", "distance_Å": 2.54, "stretching_constant_eV_per_Å2": -0.8}], "principal_stiffnesses_against_moving_that_atom_alone_eV_per_Å2": {"Si": [34.9, 41.2, 41.3], "Zn in the pure crystal": [10.7, 10.7, 10.9]}}, "PBEsol": {"mean_conductivity_at_300_K_without_free_carriers_W_per_m_K": {"pure": 23.3, "1e17 per cm³": 23.3, "1e18 per cm³": 23.2, "1e19 per cm³": 22.3, "1e20 per cm³": 18.0, "1e21 per cm³": 10.2}, "defects_per_cm3_that_lower_it_by": {"a tenth": 2.9e+19, "half": 6.3e+20}, "with_1e20_defects_per_cm3": {"fall_at_300_K_percent": 23, "added_thermal_resistivity_at_300_K_m_K_per_kW": 13, "conductivity_at_300_K_with_part_of_the_scattering_W_per_m_K": {"the change of mass alone": 22.4, "the change of the bonds alone": 18.1}, "other_conductivities_W_per_m_K": {"across c, at 300 K": {"pure": 26.2, "with_defects": 20.0}, "along c, at 300 K": {"pure": 17.5, "with_defects": 13.8}, "at 200 K": {"pure": 41.0, "with_defects": 28.1}, "at 400 K": {"pure": 16.3, "with_defects": 13.3}, "at 600 K": {"pure": 10.2, "with_defects": 8.9}, "with boundaries that limit free paths to 20 nm, at 300 K": {"pure": 5.48, "with_defects": 4.49}, "with boundaries that limit free paths to 100 nm, at 300 K": {"pure": 9.81, "with_defects": 7.29}, "with boundaries that limit free paths to 1000 nm, at 300 K": {"pure": 16.0, "with_defects": 11.5}}, "below_which_half_of_the_heat_is_carried_by_relaxation_times_at_300_K": {"frequency_THz": {"pure": 1.6}, "free_path_nm": {"pure": 190}}, "mean_scattering_rates_of_phonons_at_300_K_per_ns": {"0.5 THz": {"by_the_defects": 0.056, "by_their_mass_alone": 0.0019, "by_their_bonds_alone": 0.054, "in_the_pure_crystal": 1.9}, "1 THz": {"by_the_defects": 1.5, "by_their_mass_alone": 0.031, "by_their_bonds_alone": 1.4, "in_the_pure_crystal": 8.4}, "1.5 THz": {"by_the_defects": 15, "by_their_mass_alone": 0.18, "by_their_bonds_alone": 15, "in_the_pure_crystal": 22}, "2 THz": {"by_the_defects": 100, "by_their_mass_alone": 0.64, "by_their_bonds_alone": 100, "in_the_pure_crystal": 40}, "3 THz": {"by_the_defects": 55, "by_their_mass_alone": 7.3, "by_their_bonds_alone": 53, "in_the_pure_crystal": 120}, "4 THz": {"by_the_defects": 88, "by_their_mass_alone": 19, "by_their_bonds_alone": 83, "in_the_pure_crystal": 190}}}, "lowest_resonance": {"frequency_THz": 2.2}, "the_guest's_neighbours": [{"to": "3 O", "distance_Å": 1.68, "stretching_constant_eV_per_Å2": 16.6}, {"to": "1 O", "distance_Å": 1.69, "stretching_constant_eV_per_Å2": 14.8}, {"to": "1 O"}], "Zn's_neighbours_in_the_pure_crystal": [{"to": "1 O", "distance_Å": 1.97, "stretching_constant_eV_per_Å2": 5.4}, {"to": "3 O", "distance_Å": 2.0, "stretching_constant_eV_per_Å2": 4.7}, {"to": "1 O", "distance_Å": 2.52, "stretching_constant_eV_per_Å2": -0.7}], "principal_stiffnesses_against_moving_that_atom_alone_eV_per_Å2": {"Si": [31.5, 37.1, 37.2], "Zn in the pure crystal": [10.0, 10.0, 10.5]}}}, "structure": {"host": {"cell_in_Å": {"r²SCAN": {"a": 3.317, "c": 25.809}, "HSE06": {"a": 3.313, "c": 25.837}, "PBEsol": {"a": 3.317, "c": 25.791}}, "sites_in_r²SCAN": [["Zn", "3a", 0.0, 0.0, -0.0004], ["In", "3a", 0.0, 0.0, 0.2153], ["Ga", "3a", 0.0, 0.0, 0.4313], ["O", "3a", 0.0, 0.0, 0.0973], ["O", "3a", 0.0, 0.0, 0.3548], ["O", "3a", 0.0, 0.0, 0.507], ["O", "3a", 0.0, 0.0, 0.9232]], "starting_structure": "a calculated one from the Materials Project"}, "the_guest's_place_in_r²SCAN_as_fractions_of_the_cell": [0.0, 0.0, 0.995], "nearby_atoms_in_r²SCAN_in_Å_from_the_guest_with_x_along_a_and_y_in_the_plane_of_a_and_b": [["Si", 0.0, 0.0, 0.0], ["O", 0.0, 0.0, -1.67], ["O", -1.38, -0.8, 0.49], ["O", 0.0, 1.59, 0.49], ["O", 1.38, -0.8, 0.49], ["O", 0.0, 0.0, 2.67], ["Zn", 1.64, -2.87, 0.1], ["Zn", 1.67, 2.86, 0.1], ["Zn", -1.67, 2.86, 0.1], ["Zn", 3.31, 0.02, 0.1], ["Zn", -3.31, 0.02, 0.1], ["Zn", -1.64, -2.87, 0.1], ["Ga", -1.63, -0.94, 2.8], ["Ga", 0.0, 1.88, 2.8], ["Ga", 1.63, -0.94, 2.8]]}, "notes": {"on all the methods": ["These values are for this defect alone, spread at random, with no clusters or precipitates. The higher concentrations may be far more than the crystal can dissolve.", "A charged defect comes with free carriers or with other defects that balance its charge, and their own scattering is left out, as is any heat that carriers conduct. For a shallow dopant, the free carriers can scatter more than the dopant does.", "The charge's pull on the ions is included only within the supercell. In 16 tests in r²SCAN, carrying it on to 11 Å by Coulomb's law typically raised the added resistivity by about 10% (from −4 to +21%), so it's probably a little low here, unless other charges screen that pull. The rates at the lowest frequencies typically rose by half, and at most nearly threefold, while some others fell. In 56 more tests it moved the lowest resonance by over 10% in about a tenth, and at most by a factor of two.", "In r²SCAN the defect has less symmetry in the small supercell than in the large one. So where HSE06 and PBEsol split neighbours or stiffnesses that are alike in r²SCAN, that's probably their small supercell's doing.", "Spin–orbit coupling is left out.", "In r²SCAN, the added resistivity at 1e20 per cm³ changes by 0.21% without the finest mesh of wavevectors, by relaxation times.", "The real material's atoms are disordered, which scatters phonons strongly. This ordered model conducts much better, so a defect lowers its conductivity by a larger share.", "The pure crystal's own force constants and scattering rates were calculated once beforehand, in 1,491 core-hours, which the runs below leave out.", "VASP prints its BRMIX warning once in a charged cell's first, rough run, since that starts from neutral atoms' density. That one is harmless."]}, "run_times": ["r²SCAN relaxation in VASP (63 atoms): 1,554 s on 16 vCPUs (AMD EPYC).", "r²SCAN force constants in VASP, 2 runs (63 atoms): 2,487 to 2,799 s each on 16 vCPUs (AMD EPYC).", "the change in the force constants, and the supercell's stability, 4 runs: 1 to 2 s each on 4 vCPUs (AMD EPYC, Intel Xeon).", "r²SCAN relaxation in VASP, 2 runs (175 atoms): 1,126 to 1,939 s each on 32 vCPUs (AMD EPYC).", "r²SCAN force constants in VASP, 6 runs (175 atoms): 1,728 to 4,569 s each on 32 vCPUs (AMD EPYC, Intel Xeon).", "the change in the force constants, matched between the supercells, 3 runs: 1 to 2 s each on 4 vCPUs (Intel Xeon).", "the T-matrix, and the Boltzmann equation in phono3py, 3 runs: 263 to 326 s each on 16 vCPUs (AMD EPYC).", "the scattering's phase shifts, for any resonances, 3 runs: 58 to 88 s each on 16 vCPUs (AMD EPYC, Intel Xeon).", "HSE06 relaxation in VASP (63 atoms): 1,252 s on 16 vCPUs (Intel Xeon).", "HSE06 force constants in VASP, 10 runs (63 atoms): 1,737 to 3,139 s each on 16 vCPUs (AMD EPYC, Intel Xeon).", "PBEsol relaxation in VASP (63 atoms): 235 s on 16 vCPUs (AMD EPYC).", "PBEsol force constants in VASP (63 atoms): 954 s on 16 vCPUs (Intel Xeon)."]}